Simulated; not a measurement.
{"formula": "RbNaSeO3", "space_group": "P-3m1", "property": "Bader charges", "method": {"name": "r²SCAN, with Bader's analysis of the density", "program": "our DFT code", "known_error": "In our tests on over 100 crystals, our DFT code's and VASP's mean charges of an element differed by 0.01 e in the median, and by about 0.3 e at most, in perchlorates, where our DFT code's match a calculation with all the electrons."}, "notes": ["A Bader charge is not an oxidation state: in a salt it's usually smaller, and in an alloy it also counts how the atoms share the space.", "Our own script averages the atoms' charges, and gives any maximum of the density on a bond between two like atoms of a non-metal or metalloid to those atoms.", "The remaining notes are on the crystal's structure and ground state.", "The gap in r²SCAN is typically 20 to 30% too narrow, by our tests."], "structure": {"cell": {"a": 5.862, "c": 6.739}, "sites": [["Rb", "2d", "1/3", "2/3", 0.1475], ["Na", "1a", 0, 0, 0], ["Na", "1b", 0, 0, 0.5], ["Se", "2d", "1/3", "2/3", 0.652], ["O", "6i", 0.1812, 0.8188, 0.7577]], "relaxed_in": "r²SCAN", "starting_structure": "a calculated one, made by putting other elements into a structure from the Materials Project or the Crystallography Open Database and relaxing it with the learned potential PET-OMat"}, "values": {"mean_charges_e": {"Rb": 0.84, "Na": 0.9, "Se": 1.94, "O": -1.23}, "mean_basin_volumes_Å3": {"Rb": 23.4, "Na": 8.9, "Se": 16.7, "O": 17.1}}, "ground_state": {"method": "r²SCAN", "program": "our DFT code", "energy_above_hull_meV_per_atom": 2, "magnetic_order": "none"}, "run_times": {"this_property": ["Our DFT code, r²SCAN single point with Bader charges (12 atoms, 243 k-points): 15 s on 4 vCPUs (Intel Xeon)."]}}